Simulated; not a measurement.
{"formula": "AgRu3O12", "space_group": "R3c", "property": "band gap", "method": {"name": "HSE06, without phonons or spin–orbit coupling", "program": "dft", "known_error": "We have no test on such magnets, and in our tests on 44 magnetic insulators of 3d metals HSE06 missed the measured gap by 0.7 eV on average."}, "notes": ["The least direct gap is taken within one spin.", "In our tests on eight semiconductors of Ru or Ir, HSE06's gaps were 0.3 eV wider than measured on average, and r²SCAN's were the nearer in six.", "An atomic sphere holds only a third to three quarters of a 4d or 5d ion's spin.", "Coordinates of k are in the reciprocal axes of the conventional cell.", "The remaining notes are on the crystal's structure and ground state.", "r²SCAN can choose the wrong magnetic order, or give one to a crystal that really has none."], "caution": "Some of these results are doubtful; see the notes after them.", "structure": {"cell": {"a": 8.785, "c": 30.509}, "sites": [["Ag", "6a", 0, 0, 0], ["Ru", "18b", 0.0417, 0.3122, 0.085], ["O", "18b", 0.1114, 0.2565, 0.0382], ["O", "18b", 0.1503, 0.3836, 0.4038], ["O", "18b", 0.2163, 0.4311, 0.1191], ["O", "18b", 0.2255, 0.4315, 0.2777]], "relaxed_in": "r²SCAN", "starting_structure": "a calculated one from the Alexandria database"}, "values": {"band_gap_eV": 0.21, "gap_type": "indirect, but nearly direct", "valence_top_at": "Γ", "conduction_bottom_at": "zone-boundary point k = (0, 0.5, 1)", "least_direct_gap_eV": 0.22, "least_direct_gap_at": "Γ", "sizes_of_the_largest_moments_within_atomic_spheres_μB": {"Ru": 0.15}}, "ground_state": {"method": "r²SCAN", "program": "dft", "energy_above_hull_meV_per_atom": 78, "band_gap_eV": 0.05, "magnetic_order": "ferromagnetic", "kind_of_order_is_decided_in_this_method": false}, "notes_on_the_results": {"notes": ["Both edges belong to the majority spin.", "HSE06 can hold up moments and open a false gap in a compound of a 4d or 5d metal that is really a metal, as many ruthenates and molybdates are.", "The remaining notes are on the crystal's structure and ground state.", "The magnetic order is undecided, since a rougher run with opposed spins, which are slight within the atomic spheres, ended near or below parallel spins and wasn't followed up."]}, "run_times": {"this_property": ["HSE06 single point with band energies, 3 runs (32 atoms, 16 k-points, spin-polarised): from 81 s (bands at 2 k-points) to 1.9 min (bands at 3 k-points) on 32 vCPUs (AMD EPYC), summing to 5.1 min.", "PBEsol+U single point (32 atoms, 4 k-points, spin-polarised): 12 s on 4 vCPUs (AMD EPYC).", "HSE06 single point (32 atoms, 16 k-points, spin-polarised): 79 s on 16 vCPUs (AMD EPYC).", "Together these used 3.1 vCPU-hours."]}}